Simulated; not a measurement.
{"property": "adsorption energy beyond DFT", "adsorbate": "SiH4", "adsorbate_name": "silane", "adsorbate_formula": "H4Si", "surface": "bare C54-TiSi₂(001)", "series": ["Adsorption of the hydrides of Si, P, S and Cl on bare C54-TiSi₂(001), changing the element", "Adsorption of the chlorosilanes on bare C54-TiSi₂(001), changing the number of Cl", "Adsorption of the methylsilanes on bare C54-TiSi₂(001), changing the number of methyl groups", "Adsorption of the dimethylaminosilanes on bare C54-TiSi₂(001), changing the number of amino groups", "Adsorption of SiHx on bare C54-TiSi₂(001), changing the number of H", "Adsorption of the compounds SiX4 on bare C54-TiSi₂(001), changing the ligands", "Adsorption of the compounds MH4 on bare C54-TiSi₂(001), changing the central atom M", "Adsorption of SiH4 on bare silicides and aluminides, changing the compound"], "definition": "The energy of the slab with one adsorbate, less those of the relaxed clean slab and the free adsorbate, so that a negative one means binding. It has no zero-point, thermal or spin–orbit term.", "slab": "The slab was cut from the bulk crystal, with 4 atomic layers. The lowest 2 are held at the bulk's places. Its cell has 32 Ti and 64 Si, and one adsorbate on one side, which is 0.64 per nm².", "structures": "A value beyond DFT is from single points on r²SCAN+rVV10's lattice and structures, and not at its own minimum. The structure with the adsorbate is the lowest found in which it stays whole, from poses that learned potentials proposed. 2 of its H are each bonded to 1 Ti of the surface; its Si is bonded to 1 Ti of the surface.", "methods": {"RPA": "Exact exchange and the RPA's correlation on PBEsol's orbitals, with PAW, cutoffs of 570 eV for the orbitals and 200 eV for the response, and the DFT code's own corrections for that cutoff and for the mesh. It takes the whole slab, without spin, in a cell 22 Å high, with a shifted 2×2 mesh, and the free adsorbate in a box. The slab has Fermi–Dirac smearing of 0.1 eV.", "the functionals": "Plane-wave PAW DFT, with a dipole correction and Gaussian smearing of 0.2 eV, extrapolated to none. r²SCAN+rVV10 relaxed the slabs at a cutoff of 570 eV with a shifted 2×2 mesh, and their energies are single points with a Γ-centred 3×3 mesh. rev-vdW-DF2, vdW-DF2, optB88-vdW and RPBE each relaxed the lowest structure and its references again, with no search of its own (so a looser form may be lower in it) and with the slab scaled to its own lattice, at 510 eV (570 for vdW-DF2 and optB88-vdW). The free adsorbate is in a box, at Γ with 0.01 eV of smearing. The DFT code's cutoffs are the middle of a smooth edge, and its single points have its search for lower electronic states. The slab's runs have no spin."}, "known_errors": {"beyond DFT": "This sort of face and adsorbate is unchecked against measurements. In tests of convergence alone, a finer mesh or a higher response cutoff moved the RPA by 0.01 eV (1%) on average.", "the functionals": "This sort of face wasn't checked against measurements. On others r²SCAN+rVV10 mostly bound small adsorbates too strongly, with mean errors of 23% for atoms, radicals and CO on bare metals, 31% for other molecules there and 41% on bare conducting compounds. Against the RPA on its own structures, on Cu, Ru, Mo and TiN, r²SCAN+rVV10 bound molecules more strongly by 0.42 eV on average (44%, in 38 cases), and atoms and radicals by 0.45 eV (12%, in 17). rev-vdW-DF2 did so by 21% and 13%. In 70 random cases, two searches that were at least as thorough as this one differed by over 0.05 eV in five (by up to 1.2 eV, or about 50%), and in a sixth only one of them found a minimum with the molecule whole. So a lower structure is missed in a few per cent or more. In 25 cases, 1.3 to 2 times the area moved the energy by 0.02 eV on average (1%), and 0.19 at most. On ten metallic faces two more held layers moved CO's and O's energies by 0.06 eV on average (2%), and by 0.13 at most."}, "notes": ["This four-layer slab takes a slight (2×1) distortion, which is calculated and not a measured one.", "The energies here count from a higher, metastable form."], "doubts": ["Some of these results are doubtful; see the notes after them."], "adsorption_energy_eV": {"RPA": -0.58, "r²SCAN+rVV10": -1.02, "rev-vdW-DF2": -0.95, "optB88-vdW": -0.98, "RPBE": -0.37}, "agreement": "All the methods agree on the sign.", "structure": {"about": "In Å, from the slab's nearest atom, with z along the outward normal.", "cell_ang": [[12.547, 0.0, 0.0], [-1.763, 12.492, 0.0], [0.0, 0.0, 23.0]], "adsorbate": ["Si 1.72 0.63 1.92", "H 1.39 1.78 2.82", "H 3.29 1.18 1.66", "H 0.08 0.07 1.85", "H 2.19 -0.48 2.81"], "nearest_atoms_of_the_slab": ["Ti 0.00 0.00 0.00", "Ti 4.13 1.51 -0.05", "Si 1.46 2.17 -0.21", "Si 2.46 -0.78 -0.21", "Si 4.99 -0.97 -0.16", "Si -1.08 2.44 -0.15", "Si 3.26 4.18 -0.10", "Si 0.75 -2.85 -0.05", "Si -1.80 -2.19 -0.17", "Si -3.11 0.54 -0.19"]}, "notes_on_the_results": {"doubts": ["In optB88-vdW the adsorbate moved the slab otherwise than in r²SCAN+rVV10, by up to 0.9 Å."]}, "run_times": ["the RPA on PBEsol's orbitals, in the DFT code, 2 runs (96 to 101 atoms): 401 to 405 s each on one H200.", "the RPA on PBEsol's orbitals, for the free adsorbate, in the DFT code (5 atoms): 13 s on one H200."]}